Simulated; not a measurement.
{"formula": "NiHCl4", "space_group": "P-1", "property": "electric field gradients and quadrupole couplings", "method": {"name": "r²SCAN+U+rVV10 (U = 2.4 eV on Ni)", "program": "our DFT code", "known_error": "In our tests on 74 crystals, none a known magnet or with a U, 83 quadrupole couplings lay typically 10% from the measured ones, but small ones can be far off, and in four salts with nearly degenerate d orbitals Fe's Mössbauer splittings were mostly 1.6 to 3 times too large."}, "notes": ["The gradients are for atoms at rest. Vzz is the tensor's principal value of largest size. A coupling is the size of eQVzz/h, for the isotope's tabulated quadrupole moment Q (Stone, IAEA, INDC(NDS)-0833, 2021). A site's number counts its element's sites in the structure's order.", "The gradient at Ni is less sure than the known error says. In our repeats of gradients over 0.3 × 10²¹ V/m² that passed our other checks, our DFT code's and VASP's sizes differed by over a quarter at 17 of 48 sites of Ni and 12 of 44 of Ir, against 4% of all others.", "The gradients are those of the magnetic state, whose order, uneven filling of the orbitals or slight distortion can give a site a gradient or an asymmetry that the structure's symmetry forbids. Where it makes a site's atoms differ, the largest is given. An NQR line leaves out the hyperfine field of that order, which would split it.", "Our tests had no ²H.", "The remaining notes are on the crystal's structure and ground state.", "In our tests on five chlorides and bromides, the gap in r²SCAN with a U was up to 1.5 eV too narrow.", "r²SCAN+U+rVV10 can choose the wrong magnetic order, or give one to a crystal that really has none."], "caution": "Some of these results are doubtful; see the notes after them.", "structure": {"cell": {"a": 6.272, "b": 6.183, "c": 7.192, "alpha": 108.72, "beta": 100.01, "gamma": 94.22}, "sites": [["Ni", "2i", 0.2341, 0.4381, 0.4052], ["H", "2i", 0.2009, 0.9316, 0.1852], ["Cl", "2i", -0.0019, 0.5848, 0.152], ["Cl", "2i", 0.0889, 0.7724, 0.5747], ["Cl", "2i", 0.2977, 0.0922, 0.1364], ["Cl", "2i", 0.4681, 0.3636, 0.6573]], "relaxed_in": "r²SCAN+U+rVV10 (U = 2.4 eV on Ni)", "starting_structure": "a calculated one from the Alexandria database"}, "values": {"sites": {"Ni": {"Vzz_1e21_V_per_m2": -4.12, "asymmetry": 0.15, "isotope": "61Ni", "quadrupole_coupling_size_MHz": 16.1, "highest_NQR_line_MHz": 8.1}, "H": {"Vzz_1e21_V_per_m2": 2.3, "asymmetry": 0.04, "isotope": "2H", "quadrupole_coupling_size_MHz": 0.159, "highest_NQR_line_MHz": 0.121}, "Cl1": {"Vzz_1e21_V_per_m2": 47.6, "asymmetry": 0.16, "Vzz_axis": "towards a neighbouring Cl", "isotope": "35Cl", "quadrupole_coupling_size_MHz": 94.1, "highest_NQR_line_MHz": 47.2}, "Cl2": {"Vzz_1e21_V_per_m2": 5.47, "asymmetry": 0.87, "Vzz_axis": "at 34° to its shortest bond (to Ni)", "isotope": "35Cl", "quadrupole_coupling_size_MHz": 10.8, "highest_NQR_line_MHz": 6.05}, "Cl3": {"Vzz_1e21_V_per_m2": 28.0, "asymmetry": 0.39, "Vzz_axis": "towards a neighbouring H", "isotope": "35Cl", "quadrupole_coupling_size_MHz": 55.4, "highest_NQR_line_MHz": 28.4}, "Cl4": {"Vzz_1e21_V_per_m2": -11.1, "asymmetry": 0.33, "Vzz_axis": "at 90° to its shortest bond (to Ni)", "isotope": "35Cl", "quadrupole_coupling_size_MHz": 21.9, "highest_NQR_line_MHz": 11.2}}}, "ground_state": {"method": "r²SCAN+U+rVV10", "program": "our DFT code", "energy_above_hull_meV_per_atom": 78, "magnetic_order": "antiferromagnetic"}, "notes_on_the_results": {"notes": ["By Löwdin's projections, Cl1's p orbital along the axis of Vzz holds 1.16 electrons, and the two across it 1.94 each on average; Cl3's p orbital along the axis of Vzz holds 1.40 electrons, and the two across it 1.94 each on average; Cl4's p orbital along the axis of Vzz holds 1.98 electrons, and the two across it 1.81 each on average. These counts move charge from anions to cations, so they compare only between sites with like neighbours, and to about 0.03 electron. In our tests such counts followed large changes of a gradient, but not always those of about 10%.", "Where the asymmetry is near 1, Vzz's sign and axis say little.", "The remaining notes are on the crystal's structure and ground state.", "The crystal's relaxation moved far from the starting structure."]}, "run_times": {"this_property": ["Our DFT code, r²SCAN+U+rVV10 single point with electric field gradients (24 atoms, 108 k-points, spin-polarised): 1.7 min on 16 vCPUs (Intel Xeon).", "Our DFT code, r²SCAN+U+rVV10 single point (24 atoms, 108 k-points, spin-polarised): 1.7 min on 16 vCPUs (Intel Xeon).", "Together these used 54 vCPU-minutes."]}}